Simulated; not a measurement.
{"formula": "C7H8N4S", "space_group": "P2_1", "property": "band gap under pressure", "method": {"name": "r²SCAN+rVV10, from cells of slightly less and more volume with the shape and atoms relaxed, at 0 K", "program": "dft", "known_error": "In our tests of r²SCAN on nine mostly stiff crystals without moments, the gap's dE/d ln V was on average 1.0 eV from the measured one and its dE/dP 7 meV per GPa, though a soft crystal's error per GPa can be many times that."}, "notes": ["Its molecules, chains or layers are only weakly bound to one another, so the modulus, and any slope per GPa, is rough.", "The remaining notes are on the crystal's structure and ground state.", "In a crystal of molecules, the gap in r²SCAN+rVV10 was typically 35 to 45% narrower than by G₀W₀ in our tests."], "caution": "Some of these results are doubtful; see the notes after them.", "structure": {"cell": {"a": 4.23, "b": 5.436, "c": 17.138, "beta": 90.97}, "sites": [["C", "2a", 0.036, 0, 0.3537], ["C", "2a", 0.2195, 0.3672, 0.9477], ["C", "2a", 0.2678, 0.3618, 0.7427], ["C", "2a", 0.2757, 0.135, 0.621], ["C", "2a", 0.3597, 0.509, 0.8802], ["C", "2a", 0.3817, 0.1619, 0.6991], ["C", "2a", 0.4112, 0.5369, 0.249], ["H", "2a", 0.027, 0.8161, 0.4565], ["H", "2a", -0.0083, 0.2899, 0.9297], ["H", "2a", 0.207, 0.1249, 0.3804], ["H", "2a", 0.1876, 0.4864, 0.9981], ["H", "2a", 0.2039, 0.6562, 0.8596], ["H", "2a", 0.2706, 0.3733, 0.2581], ["H", "2a", 0.3751, 0.2158, 0.9647], ["H", "2a", 0.413, 0.0922, 0.1039], ["N", "2a", 0.057, 0.533, 0.7186], ["N", "2a", 0.0636, 0.3155, 0.5994], ["N", "2a", 0.4068, 0.3485, 0.8137], ["N", "2a", 0.398, 0.6498, 0.1805], ["S", "2a", 0.3878, 0.9169, 0.5581]], "relaxed_in": "r²SCAN+rVV10", "starting_structure": "a measured one from the Crystallography Open Database"}, "values": {"gap_slope_with_pressure_meV_per_GPa": -144, "gap_slope_with_log_volume_eV": 1.61, "least_direct_gap_slope_with_log_volume_eV": 0.95, "hydrostatic_bulk_modulus_GPa": 11.2}, "ground_state": {"method": "r²SCAN+rVV10", "program": "dft", "energy_above_hull_meV_per_atom": 191, "band_gap_eV": 2.73, "magnetic_order": "none"}, "notes_on_the_results": {"notes": ["With 2% less and more volume (steps of 0.02 in ln V), and the shape and atoms relaxed, the pressure changes by +0.24 and −0.21 GPa, which is a bulk modulus of 11.2 GPa. Each 1% of volume changes a by 0.57%, b by 0.00% and c by 0.43%, and the angles too.", "The r²SCAN+rVV10 gap changes by −32 meV when squeezed and by +32 meV when stretched, so dE/d ln V is 1.61 eV and dE/dP is −143.5 meV per GPa.", "The least direct gap changes by −19 meV when squeezed and by +19 meV when stretched, so its dE/d ln V is 0.95 eV and its dE/dP is −84.8 meV per GPa.", "A slope of under 1 eV in the volume is within the method's error, so even its sign is unsure.", "The remaining notes are on the crystal's structure and ground state.", "Its volume ends 6% smaller than in the measured structure from which it began. The calculation leaves out thermal and zero-point expansion."]}, "run_times": {"this_property": ["r²SCAN+rVV10 relaxation in a fixed cell, 9 runs (40 atoms, 112 k-points): from 13 s (1 step) to 45 s (4 steps) on 16 vCPUs, summing to 5.0 min.", "r²SCAN+rVV10 single point with band energies, 3 runs (40 atoms, 24 k-points, bands at 39 k-points): 8 to 11 s each on 16 vCPUs (AMD EPYC), summing to 27 s.", "Together these used 87 vCPU-minutes."]}}